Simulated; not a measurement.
{"material": "amorphous Ge₄₄Sb₂₀As₆Te₃₀", "nominal_atomic_percent": {"As": 6.0, "Ge": 44.0, "Sb": 20.0, "Te": 30.0}, "how_its_cells_were_made": "A learned potential (a NEP) cooled 6 melts of about 100 atoms (starting temperature 1200 K) at 0.7 K/ps, under 0.3 GPa, and another, PET-MAD, annealed them. VASP, in r²SCAN+rVV10 without spin, then relaxed each glass's atoms and volume at 0 K. The melts were cooled under a load, which was chosen to bring six trial glasses near their measured densities. So fast a quench leaves more disorder than a real glass has, and the composition may really crystallise or unmix.", "cell": "Number 3 of 6. One cell's values scatter about the glass's.", "atoms_in_the_cell": {"As": 6, "Ge": 44, "Sb": 20, "Te": 30}, "structure": {"method": "A learned potential's quench, last relaxed in r²SCAN+rVV10 by our DFT code.", "cubic_cell_side_angstrom": 14.305, "positions_angstrom": {"As": [[10.8, 7.35, 0.69], [14.17, 9.49, 0.58], [13.3, 5.45, 7.84], [1.77, 11.65, 8.46], [6.42, 13.59, 7.46], [9.95, 1.2, 5.97]], "Ge": [[5.71, 8.54, 5.04], [2.14, 1.28, 1.24], [3.89, 11.88, 4.95], [5.27, 9.29, 11.98], [9.25, 6.66, 13.18], [3.57, 10.12, 13.7], [10.88, 3.55, 6.37], [2.63, 14.15, 13.64], [11.49, 12.39, 12.1], [0.56, 14.18, 5.66], [4.17, 1.93, 2.53], [4.23, 2.43, 5.97], [3.53, 3.8, 12.79], [0.42, 7.05, 0.66], [3.74, 12.32, 0.56], [11.56, 7.19, 7.78], [10.7, 0.5, 11.91], [11.9, 9.3, 13.92], [13.98, 12.32, 12.26], [13.18, 4.25, 5.54], [5.77, 13.55, 5.05], [1.21, 6.15, 10.81], [10.68, 11.49, 14.3], [7.62, 1.43, 6.87], [7.47, 4.59, 4.38], [9.76, 7.93, 11.19], [9.13, 10.92, 6.26], [1.76, 9.1, 3.24], [1.23, 14.15, 11.62], [9.85, 6.44, 9.35], [12.85, 12.76, 5.64], [7.08, 13.31, 13.08], [0.79, 1.08, 3.43], [12.13, 8.42, 11.55], [7.05, 4.21, 0.56], [0.16, 2.19, 11.4], [2.6, 13.2, 6.68], [2.88, 13.27, 9.99], [10.45, 7.13, 5.56], [10.75, 2.83, 8.75], [9.03, 5.2, 6.13], [9.73, 9.23, 4.54], [11.09, 4.65, 10.36], [1.32, 8.3, 9.37]], "Sb": [[12.64, 1.39, 0.21], [12.46, 0.83, 9.25], [13.03, 5.88, 11.75], [10.97, 13.41, 7.4], [11.94, 9.95, 3.25], [8.15, 9.94, 10.74], [4.2, 0.67, 8.16], [7.35, 2.6, 12.69], [6.69, 6.68, 13.86], [10.37, 11.52, 9.8], [6.47, 2.07, 4.48], [12.63, 5.44, 0.32], [6.04, 10.13, 2.87], [9.57, 0.37, 3.49], [8.08, 2.75, 9.18], [5.17, 5.99, 4.32], [7.59, 5.54, 8.33], [11.83, 12.86, 3.18], [4.3, 10.69, 8.37], [1.07, 9.92, 12.55]], "Te": [[13.47, 10.2, 5.65], [4.63, 4.88, 6.87], [8.2, 10.7, 13.5], [5.92, 13.5, 1.29], [5.75, 5.14, 11.63], [1.07, 6.87, 7.1], [8.73, 13.88, 10.29], [7.99, 12.32, 4.2], [0.16, 1.79, 7.42], [4.56, 4.26, 1.28], [0.74, 3.03, 14.13], [8.23, 8.4, 2.48], [1.43, 6.33, 2.92], [12.65, 2.13, 2.98], [9.02, 4.27, 2.3], [3.95, 8.52, 1.58], [2.12, 3.7, 10.23], [13.83, 13.1, 0.5], [2.32, 12.26, 2.85], [4.16, 8.16, 9.71], [12.68, 9.27, 9.08], [4.6, 1.24, 12.4], [9.91, 4.11, 12.69], [9.06, 0.55, 14.18], [2.35, 6.71, 13.17], [12.35, 6.35, 4.0], [2.3, 3.15, 4.22], [5.05, 11.89, 10.95], [7.21, 9.24, 7.1], [3.17, 9.29, 5.71]]}}, "density": {"method": "The volume that VASP's r²SCAN+rVV10 gave after the learned potential's quench.", "known_error": "It was about 4% under the measured density in 32 chalcogenide glasses and films.", "g_per_cm3": 5.62}, "thermal_conductivity": {"method": "Calculated by the harmonic theory of Allen and Feldman, in r²SCAN+rVV10 without spin, by our plane-wave PAW DFT code. That relaxed the cell's atoms again at its volume, to 0.003 eV/Å, and found its force constants by perturbation theory, at 300 eV and Γ. They were interpolated to 4×4×4 wavevectors. The long-ranged forces of the Born charges are left out in this cell, where the filled and empty levels at that k-point, which may be a defect's, lie within 0.5 eV, and the levels there are smeared by 0.05 eV. A mode's diffusivity sums its couplings to the others by the heat flux, and we gave that sum's delta function a Gaussian's standard deviation of 0.37 meV, which is four spacings of the lower half of the modes. The modes have Bose–Einstein statistics, and the structure is frozen at every temperature. Anharmonicity, the long free paths of sound waves, any electrons' heat and a film's interfaces are left out.", "known_error": "It usually reads low, and it failed its check on changes. For about 35 chalcogenide glasses and films at room temperature, it gave a median of about 0.75 of the measured value, and 0.6 to 1.15 for eight in ten. Most bulk selenides read about 0.7, as did Ge₂Sb₂Te₅, the best-measured film, while one laboratory's films and two Te-rich glasses mostly read high. It followed the changes among bulk Ge–Ga–Se glasses, but among like tellurides it did worse than assuming none. Other temperatures are unchecked, and many such glasses soften or crystallise below 600 K.", "at_300_k_w_per_m_k": 0.166, "along_x_y_and_z_at_300_k_w_per_m_k": [0.171, 0.163, 0.163], "by_temperature_w_per_m_k": {"100 K": 0.153, "150 K": 0.16, "200 K": 0.163, "250 K": 0.165, "300 K": 0.166, "400 K": 0.167, "500 K": 0.167, "600 K": 0.167}}, "run_times": ["r²SCAN+rVV10 relaxation, perturbation theory and Allen–Feldman sums in our DFT code (100 atoms): 923 s on 16 vCPUs (AMD EPYC)."]}